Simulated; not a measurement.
{"formula": "Ca2Ti2O5Se2", "space_group": "C2/m", "property": "large polarons", "method": {"name": "r²SCAN, by Fröhlich's model and Feynman's solution of it, from the band masses, the Born charges and the vibrations at Γ", "program": "dft", "known_error": "In our tests on six simple semiconductors and halides, the electrons' coupling lay within 20% of the value that follows from measurements in five (listed by Devreese, arXiv:cond-mat/0004497) and was half of it in CuCl (whose measured phonon we took from memory), and holes, edges of d or f bands and compounds of Pb, Bi or Po weren't tested."}, "notes": ["Spin–orbit coupling is left out. Where an edge is made of the levels of Se, other than s levels, it can change that carrier's mass severalfold, and the other values change with the mass.", "Masses are in electron masses, at the polar phonons' energy from each band edge, and α is the Fröhlich coupling. The model leaves out short-range forces, which can trap a carrier whatever its α.", "Here k is in the reciprocal vectors of the cell that is given."], "caution": "Some of these results are doubtful; see the notes after them.", "structure": {"cell": {"a": 5.333, "b": 5.327, "c": 12.468, "beta": 92.86}, "sites": [["Ca", "4i", 0.455, 0, 0.6976], ["Ti", "4i", 0.0169, 0, 0.1439], ["O", "2a", 0, 0, 0], ["O", "8j", 0.2283, 0.2518, 0.8133], ["Se", "4i", 0.0652, 0, 0.4119]], "relaxed_in": "r²SCAN", "starting_structure": "a calculated one from the Alexandria database"}, "values": {"electron_frohlich_coupling": 1.81, "electron_polaron_binding_meV": 116, "electron_polaron_mass_m_e": 0.7, "hole_frohlich_coupling": null, "hole_polaron_binding_meV": null, "hole_polaron_mass_m_e": null, "mean_longitudinal_polar_phonon_meV": 61}, "ground_state": {"method": "r²SCAN", "program": "dft", "energy_above_hull_meV_per_atom": 102, "magnetic_order": "none"}, "notes_on_the_results": {"notes": ["ε∞ is 5.42 and ε₀ is 48.0, and 1/ε∞ − 1/ε₀, as a mean over directions, is 0.160. The longitudinal polar modes that screen most lie between 24 and 120 meV. One mean stands for them only roughly.", "Electrons, at the zone-boundary point k = (1, 0, −0.5): the conductivity mass is 0.47, and α uses ⟨√m⟩² = 0.53. Summed over the polar modes, α is 1.81, and with a mean phonon of 62 meV the length √(ħ/2mω) is 10.7 Å. The polaron is bound by 116 meV, and its mass is 0.70. With the band's anisotropy, the coupling adds to the polaron's mass, to first order, as α = 2.10 would in a round band. By direction and band, the masses run from about 0.23 to 0.93 or more, so one mass stands for them only roughly.", "Holes, at the zone-boundary point k = (0, 0, 0.5): by our interpolation, one of their bands is flat, or curves the other way, in some direction, so no mass is given, and the model isn't applied.", "Each band within 0.12 eV of an edge is calculated out to 0.4 Å⁻¹ from it, and interpolated smoothly between the calculated directions. The conductivity mass is from the carriers' mean squared speed in those bands, by Boltzmann's weights. Their kT is set to two fifths of the phonons' energy, so that a parabolic band's current would be carried at that energy.", "For the coupling and the range of masses, a band is taken as a parabola in each direction, which understates α and the polaron's mass where it flattens further out. Where it doesn't reach the phonons' energy, the parabola is fitted where it comes nearest to that, and is rough. In the coupling, a split-off band counts by its Boltzmann factor at 300 K, or is left out if it's over 0.04 eV away and flat in some direction. A polaron's mass is the conductivity mass times the factor that Feynman's whole solution gives for the ellipsoid that best fits its band.", "With so narrow a calculated gap, ε∞ and a light band's mass can be far off, and the polarons' values with them.", "The remaining notes are on the crystal's structure and ground state.", "In r²SCAN, a gap as narrow as this crystal's is often half the real one, or less."]}, "run_times": {"this_property": ["r²SCAN DFPT Γ-point phonons, permittivity and Born charges with their ground state (11 atoms, 256 k-points, further k-points of its own for the field's response): 2.5 min on 16 vCPUs (Intel Xeon).", "r²SCAN single point with band energies, 2 runs (11 atoms, 128 k-points, bands at 105 k-points): 10 to 17 s each on 16 vCPUs (Intel Xeon).", "r²SCAN single point with band energies, 3 runs (11 atoms, 128 k-points, bands at 22 k-points): 13 to 15 s each on 4 vCPUs (Intel Xeon), summing to 42 s.", "r²SCAN single point with band energies (11 atoms, 128 k-points, bands at 169 k-points): 24 s on 4 vCPUs (Intel Xeon).", "Together these used 52 vCPU-minutes."]}}